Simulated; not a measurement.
{"formula": "MgRh2Ga2", "space_group": "P4/mbm", "property": "plasma frequency and Fermi velocity", "method": {"name": "r²SCAN", "program": "The DFT code and BoltzTraP2 26.3.1", "known_error": "In our tests on 28 metals, its plasma frequencies missed the measured ones by 13% in the median and were mostly too high, most of all in the magnets Fe and FeSn, at 1.7 and 2.6 times the measured."}, "notes": ["BoltzTraP2 interpolated the bands from 150 irreducible k-points. The sums over the Fermi surface are at 300 K, without spin–orbit coupling. The plasma frequency is Drude's, unscreened. All electrons are taken to have one mean free path λ, which isn't calculated. Correlations that make electrons heavier are left out."], "values": {"plasma_frequency_eV": 5.12, "rms_fermi_velocity_1e5_m_per_s": 7.28, "resistivity_times_mean_free_path_1e-16_ohm_m2": 14.2, "lowest_plasma_frequency_eV": 4.6, "highest_plasma_frequency_eV": 5.36, "resistivity_times_mean_free_path_along_best_axis_1e-16_ohm_m2": 13.6, "resistivity_times_mean_free_path_along_worst_axis_1e-16_ohm_m2": 15.6}, "structure": {"cell": {"a": 7.149, "c": 2.904}, "sites": [["Mg", "2a", 0, 0, 0], ["Rh", "4h", 0.1639, 0.6639, 0.5], ["Ga", "4g", 0.3669, 0.8669, 0]], "relaxed_in": "r²SCAN", "starting_structure": "a calculated one from the Open Quantum Materials Database"}, "ground_state": {"method": "r²SCAN", "program": "dft", "energy_above_hull_meV_per_atom": 19, "magnetic_order": "none"}, "notes_on_the_results": {"notes": ["The plasma frequency is 5.36 eV in the ab plane and 4.60 along c, with a root mean square of 5.12. On their own k-mesh, these sums have 0.28 states per eV and atom at the Fermi level.", "The resistivity times λ is 13.6 × 10⁻¹⁶ Ω m² in the ab plane and 15.6 along c, with a harmonic mean of 14.2."]}, "run_times": {"this_property": ["r²SCAN single point with band energies (10 atoms, 288 k-points, bands at 66 k-points): 16 s on 4 vCPUs (AMD EPYC).", "r²SCAN single point with band energies, 2 runs (10 atoms, 288 k-points): 11 s (bands at 150 k-points) and 14 s (bands at 320 k-points) on 16 vCPUs (AMD EPYC).", "BoltzTraP2, band interpolation and Boltzmann transport, 2 runs (10 atoms, 5 bands): 5 s (150 irreducible k-points) and 6 s (66 irreducible k-points) on 4 vCPUs (AMD EPYC).", "Together these used 8.5 vCPU-minutes."]}}